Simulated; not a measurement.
{"layers_of": "C", "formula": "C", "series": "Only the coverage changes.", "face": "Ti₅Si₃(0001)", "about": "Part of a network of reactions for the thermal atomic layer deposition of Ti5Si3 on itself. The slab was cut from the crystal at rev-vdW-DF2's lattice (a = 7.444, c = 5.105 Å), and is 7.7 Å thick, with its lowest 53% of atoms held and Si and Ti outermost. In rev-vdW-DF2 it had the lowest surface energy of 13 endings of 3 low-index faces that aren't polar, each in its smallest cell, at chemical potentials midway between those of the film's equilibria with its two neighbouring solids. It's a magnet in rev-vdW-DF2, with up to 0.3 μB on an atom, and the learned potentials that proposed its structures take no spin. In rev-vdW-DF2's tests of this slab with Cl, CO and an adatom, a finer k-mesh than the energies' moved an energy of adsorption by up to 0.005 eV (0.2%), and more held layers by 0.08 eV (3.8%), where the percentages are of those energies' mean size. The moments lie in the slab's held underside, and the calculated crystal has none. They vary by a few μB a cell with the method and the k-mesh, at little cost in energy. r²SCAN+rVV10 would make the clean slab a stronger magnet, and 10 meV an atom lower than without spin, but that state isn't used.", "method": "Plane-wave PAW DFT in our DFT code. rev-vdW-DF2 made the structures and vibrations, from starts that learned potentials proposed, and r²SCAN+rVV10, optB88-vdW and RPBE are single points on those structures. optB88-vdW is close kin to rev-vdW-DF2, so their agreement shows little. RPBE has no dispersion, so it binds large fragments too weakly, to the slab and to each other. A star marks what is adsorbed. Energies are electronic, with no zero-point energy unless they say so. PET-MAD ran with D3 dispersion. The slab is Ti54Si36, with its lowest 48 atoms held, in a cell of 1.44 nm² by 22.5 Å, with a dipole correction. Its k-mesh is 2×2 shifted for structures and 3×3 shifted for energies, which are extrapolated from a Gaussian smearing of 0.2 eV. Each energy had a search for lower electronic states. rev-vdW-DF2's also tested for a magnet, and the other methods have spin only where it found one. Each layer is the lowest that was found with every copy whole and touching the slab, and with no atom of the slab over about 1.8 Å from its site. It has to repeat with the cell, so an order that doesn't fit is missed. Copies may not come within bonding distance, of about 1.25 single bonds, except by metal, Si or B atoms, or as bare P. Nothing here tests a layer against breaking up, or against a compound of the film.", "known_errors": ["Against 9 binding energies of H, O and small molecules on Ru, Rh and Ir, derived from measurements, the mean absolute error was 0.33 eV (29% of the mean size) in rev-vdW-DF2, 0.49 (43%) in r²SCAN+rVV10, 0.33 (29%) in optB88-vdW and 0.29 (25%) in RPBE. In rev-vdW-DF2, all of them were too strong. RPBE's error is mostly that of NH₃ and two alkanes, which it binds too weakly or not at all. In rev-vdW-DF2, 7 differences between them of over 0.2 eV (0.61 on average) were 25% off, and 100% had the right sign. So rev-vdW-DF2 missed our pass mark (0.2 eV and 25%, with differences under 50% off and 85% right in sign). Trends between faces are barely tested. No measured case had a halogen, a precursor or a large ligand, or was on Mo or a compound.", "Against the 7 densest layers seen in vacuum on Ru and Rh, the mean absolute error was 0.10 of a layer (17% of the mean size) in rev-vdW-DF2, 0.14 (23%) in r²SCAN+rVV10, 0.10 (17%) in optB88-vdW and 0.08 (14%) in RPBE. Ours end where one more molecule binds by under 30 kT, partly at assumed temperatures, and Cl's and Br's were 56% and 31% too dense in rev-vdW-DF2, though slow sticking may limit the measured ones. Against 2 measured falls of binding with coverage on Ru, the mean absolute error was 0.18 eV (41% of the mean size) in rev-vdW-DF2, 0.15 (34%) in r²SCAN+rVV10, 0.18 (40%) in optB88-vdW and 0.07 (16%) in RPBE. So rev-vdW-DF2 met our pass mark (20% in the layers, and 0.2 eV and 50% in the falls). No measured case was of a large ligand, or on Mo or a compound.", "For 42 random fragments and faces, a search twice as long from another seed differed by 0.010 eV a copy on average over 216 counts (4% of their mean change with coverage), and 0.24 at worst, where no atom of the slab had moved by over 0.8 Å. Where one had, it was 0.037 eV a copy on average over 69 counts (11% of their mean change with coverage), and 0.23 at worst.", "In 54 random cases with no spin in the narrower cells, VASP's r²SCAN+rVV10 gave the changes in a copy's mean energy with coverage within 0.011 eV of this program's on average (2.4% of their mean size), and 0.05 eV at worst."], "search": "At each count the learned potential PET-MAD began 64 to 112 relaxations, of ordered and random arrangements and of changes to the lowest. Another learned potential also ranked the lowest, with short anneals. DFT relaxed up to 4 of each count, and a lower one may exist.", "reaction": "CH4(g) → C* + 2 H2(g)", "how_to_read": "A further copy's energy is the mean for those added since the row before. Structures have z from the clean slab's highest atom. Only the last listed copy vibrates, with everything else still, and it needn't be a typical one.", "clean_face_in_rev-vdW-DF2": {"sides_Å": [[12.89, 0.0], [-6.45, 11.17]], "repeats_of_its_smallest_cell": 3, "work_function_eV": 4.54, "highest_atoms_Å": "Ti 4.30 7.44 -1.13; Ti 4.30 0.00 -1.13; Ti -2.15 3.72 -1.13; Ti 2.15 3.72 -1.13; Ti -4.30 7.44 -1.14; Ti 8.60 0.00 -1.13; Ti 0.00 5.57 -0.20; Ti 6.45 9.29 -0.20; Ti 6.45 1.84 -0.20; Ti 4.82 4.66 -0.20; Ti -1.62 8.38 -0.20; Ti 11.27 0.94 -0.21; Ti 1.63 8.38 -0.20; Ti 1.63 0.94 -0.20; Ti 8.08 4.66 -0.20; Si 0.00 2.87 0.00; Si 6.45 6.60 0.00; Si 0.00 10.32 0.00; Si 2.49 6.01 0.00; Si -3.96 9.73 0.00; Si 8.94 2.28 0.00; Si 3.96 9.73 0.00; Si 3.96 2.28 0.00; Si -2.49 6.01 0.00"}, "layers": [{"copies": 1, "per_nm²": 0.7, "each_further_copy_eV": {"rev-vdW-DF2": -1.43, "r²SCAN+rVV10": -1.35, "optB88-vdW": -1.41, "RPBE": -0.78, "range": "0.65 eV, 52% of their mean size (0.08 eV without RPBE)", "signs": "agree"}, "in_rev-vdW-DF2": {"copies_by_their_bonds": {"C to 6 Ti": 1}, "bonds_to_the_slab_Å": {"C–Ti": "2.09 to 2.20"}, "copies_under_a_slab_atom": 1, "mean_bader_charge_e": -1.9, "work_function_eV": 4.56, "moment_of_the_cell_μB": {"clean": 2.07, "with_it": 2.2}, "largest_move_of_a_slab_atom_Å": 0.11, "the_last_copy's_wavenumbers_cm-1": "514 566 566", "structure_Å": "C -6.45 11.17 -1.32"}}, {"copies": 3, "per_nm²": 2.1, "each_further_copy_eV": {"rev-vdW-DF2": -1.43, "r²SCAN+rVV10": -1.35, "optB88-vdW": -1.42, "RPBE": -0.79, "range": "0.64 eV, 51% of their mean size (0.08 eV without RPBE)", "signs": "agree"}, "mean_of_all_copies_eV": {"rev-vdW-DF2": -1.43, "r²SCAN+rVV10": -1.35, "optB88-vdW": -1.41, "RPBE": -0.79}, "in_rev-vdW-DF2": {"copies_by_their_bonds": {"C to 6 Ti": 3}, "bonds_to_the_slab_Å": {"C–Ti": "2.09 to 2.19"}, "to_the_nearest_other_copy_Å": "7.44", "copies_under_a_slab_atom": 3, "mean_bader_charge_e": -1.91, "work_function_eV": 4.58, "moment_of_the_cell_μB": {"clean": 2.07, "with_it": 2.03}, "largest_move_of_a_slab_atom_Å": 0.11, "the_last_copy's_wavenumbers_cm-1": "517 570 570", "structure_Å": "C 6.45 11.17 -1.32; C 6.45 3.72 -1.32; C 0.00 7.44 -1.32"}}, {"copies": 6, "per_nm²": 4.2, "mean_of_all_copies_eV": {"rev-vdW-DF2": 0.04, "r²SCAN+rVV10": 0.23, "optB88-vdW": 0.04, "RPBE": 0.64}, "in_rev-vdW-DF2": {"copies_by_their_bonds": {"C to 6 Ti": 3, "C to 2 Si and 4 Ti": 2, "C to 1 Si and 5 Ti": 1}, "bonds_to_the_slab_Å": {"C–Si": "1.83 to 1.88", "C–Ti": "2.05 to 2.27"}, "to_the_nearest_other_copy_Å": "2.68 to 3.74", "copies_under_a_slab_atom": 6, "mean_bader_charge_e": -2.14, "work_function_eV": 4.59, "moment_of_the_cell_μB": {"clean": 2.07, "with_it": 1.08}, "largest_move_of_a_slab_atom_Å": 1.05, "the_last_copy_is_bonded": "C to 2 Si and 4 Ti", "the_last_copy's_wavenumbers_cm-1": "460 587 810", "structure_Å": "C 6.45 3.73 -1.39; C -0.04 7.42 -1.30; C -6.44 11.17 -1.27; C 4.21 2.43 -0.73; C 9.64 5.56 -1.02; C 3.21 9.30 -1.04"}}, {"copies": 7, "per_nm²": 4.9, "mean_of_all_copies_eV": {"rev-vdW-DF2": 0.23, "r²SCAN+rVV10": 0.44, "optB88-vdW": 0.23, "RPBE": 0.82}, "in_rev-vdW-DF2": {"copies_by_their_bonds": {"C to 6 Ti": 3, "C to 2 Si and 4 Ti": 2, "C to 2 Si and 6 Ti": 1, "C to 1 Si and 5 Ti": 1}, "bonds_to_the_slab_Å": {"C–Si": "1.83 to 2.20", "C–Ti": "2.07 to 2.64"}, "to_the_nearest_other_copy_Å": "2.82 to 3.79", "copies_under_a_slab_atom": 7, "mean_bader_charge_e": -2.12, "work_function_eV": 4.67, "moment_of_the_cell_μB": {"clean": 2.07, "with_it": 1.1}, "largest_move_of_a_slab_atom_Å": 1.08, "the_last_copy_is_bonded": "C to 2 Si and 4 Ti", "the_last_copy's_wavenumbers_cm-1": "411 572 782", "structure_Å": "C -3.82 9.65 -0.84; C 9.74 1.83 -0.95; C 6.44 3.74 -1.30; C -0.10 7.43 -1.32; C -6.33 11.15 -1.32; C 4.06 2.33 -0.78; C 3.17 9.31 -0.91"}}, {"copies": 9, "per_nm²": 6.3, "mean_of_all_copies_eV": {"rev-vdW-DF2": 0.54, "r²SCAN+rVV10": 0.77, "optB88-vdW": 0.53, "RPBE": 1.11}, "in_rev-vdW-DF2": {"copies_by_their_bonds": {"C to 2 Si and 4 Ti": 3, "C to 6 Ti": 3, "C to 1 Si and 5 Ti": 1, "C to 2 Si and 5 Ti": 1, "C to 2 Si and 6 Ti": 1}, "bonds_to_the_slab_Å": {"C–Si": "1.84 to 2.28", "C–Ti": "2.07 to 2.67"}, "to_the_nearest_other_copy_Å": "2.79 to 3.73", "copies_under_a_slab_atom": 9, "mean_bader_charge_e": -2.15, "work_function_eV": 4.7, "moment_of_the_cell_μB": {"clean": 2.07, "with_it": 0.92}, "largest_move_of_a_slab_atom_Å": 1.1, "the_last_copy_is_bonded": "C to 2 Si and 4 Ti", "the_last_copy's_wavenumbers_cm-1": "430 566 787", "structure_Å": "C 2.30 6.14 -0.75; C -3.86 9.69 -0.80; C 9.75 1.85 -0.89; C 6.35 3.71 -1.32; C -0.10 7.46 -1.30; C -6.31 11.17 -1.30; C 3.83 2.19 -0.86; C 9.60 5.57 -0.96; C 3.21 9.26 -0.96"}}, {"copies": 12, "per_nm²": 8.3, "mean_of_all_copies_eV": {"rev-vdW-DF2": 0.86, "r²SCAN+rVV10": 1.09, "optB88-vdW": 0.84, "RPBE": 1.38}, "in_rev-vdW-DF2": {"copies_by_their_bonds": {"C to 2 Si and 4 Ti": 3, "C to 2 Si and 5 Ti": 3, "C to 6 Ti": 3, "C to 2 Si and 6 Ti": 1, "C to 1 Si and 5 Ti": 1, "C to 2 Si and 2 Ti": 1}, "bonds_to_the_slab_Å": {"C–Si": "1.83 to 2.30", "C–Ti": "2.06 to 2.58"}, "to_the_nearest_other_copy_Å": "2.83 to 3.30", "copies_under_a_slab_atom": 11, "mean_bader_charge_e": -2.12, "work_function_eV": 4.71, "moment_of_the_cell_μB": {"clean": 2.07, "with_it": 1.05}, "largest_move_of_a_slab_atom_Å": 1.22, "the_last_copy_is_bonded": "C to 2 Si and 2 Ti", "the_last_copy's_wavenumbers_cm-1": "344 462 834", "structure_Å": "C 9.50 5.52 -0.87; C 3.22 9.22 -0.79; C 2.60 5.98 -0.76; C -3.86 9.71 -0.82; C 0.01 3.20 -0.81; C 9.80 1.97 -0.72; C 3.63 2.00 -0.87; C 6.40 6.48 -0.79; C 0.17 0.06 -1.30; C 6.28 3.70 -1.33; C -0.06 7.38 -1.27; C 7.41 0.75 0.50"}}, {"copies": 15, "per_nm²": 10.4, "mean_of_all_copies_eV": {"rev-vdW-DF2": 1.08, "r²SCAN+rVV10": 1.26, "optB88-vdW": 1.05, "RPBE": 1.55}, "in_rev-vdW-DF2": {"copies_by_their_bonds": {"C to 6 Ti": 3, "C to 2 Si and 5 Ti": 3, "C to 2 Si and 2 Ti": 3, "C to 2 Si and 1 Ti": 2, "C to 2 Si and 4 Ti": 2, "C to 1 Si and 5 Ti": 1, "C to 2 Si and 6 Ti": 1}, "bonds_to_the_slab_Å": {"C–Si": "1.77 to 2.25", "C–Ti": "2.00 to 2.61"}, "to_the_nearest_other_copy_Å": "2.74 to 3.38", "copies_under_a_slab_atom": 10, "mean_bader_charge_e": -2.11, "work_function_eV": 4.78, "moment_of_the_cell_μB": {"clean": 2.07, "with_it": 0.99}, "largest_move_of_a_slab_atom_Å": 1.54, "the_last_copy_is_bonded": "C to 2 Si and 1 Ti", "the_last_copy's_wavenumbers_cm-1": "375 501 869", "structure_Å": "C 6.54 3.61 -1.29; C -2.76 5.62 -0.79; C 0.09 10.65 -0.93; C -0.22 2.69 -0.24; C 6.38 11.23 -1.34; C 5.18 0.89 1.00; C 3.02 7.96 0.60; C 1.04 5.15 1.05; C 3.60 2.32 -0.91; C 6.47 7.51 -0.80; C 3.15 5.47 -0.90; C -3.43 8.15 0.62; C -0.07 7.51 -1.29; C 9.14 2.24 -0.83; C 2.09 2.19 1.43"}}, {"copies": 18, "per_nm²": 12.5, "mean_of_all_copies_eV": {"rev-vdW-DF2": 1.27, "r²SCAN+rVV10": 1.46, "optB88-vdW": 1.23, "RPBE": 1.74}, "in_rev-vdW-DF2": {"copies_by_their_bonds": {"C to 1 Si and 2 Ti": 3, "C to 6 Ti": 3, "C to 2 Si and 4 Ti": 3, "C to 1 Si and 4 Ti": 2, "C to 1 Si and 5 Ti": 2, "C to 2 Si and 2 Ti": 2, "C to 2 Si and 5 Ti": 2, "C to 3 Si and 1 Ti": 1}, "bonds_to_the_slab_Å": {"C–Si": "1.76 to 2.14", "C–Ti": "1.96 to 2.62"}, "to_the_nearest_other_copy_Å": "2.67 to 3.12", "copies_under_a_slab_atom": 12, "mean_bader_charge_e": -2.05, "work_function_eV": 5.09, "moment_of_the_cell_μB": {"clean": 2.07, "with_it": 0.93}, "largest_move_of_a_slab_atom_Å": 1.29, "the_last_copy_is_bonded": "C to 2 Si and 5 Ti", "the_last_copy's_wavenumbers_cm-1": "334 408 668", "structure_Å": "C 7.50 2.76 1.34; C 6.67 3.91 -1.31; C -5.35 10.48 1.11; C 9.69 1.90 -0.74; C 4.22 3.28 -0.34; C -0.07 7.36 -1.38; C 3.20 5.86 -1.00; C -0.10 2.72 -0.62; C 2.72 7.88 0.98; C 4.36 10.02 -0.43; C 1.27 4.80 0.85; C -6.35 11.12 -1.50; C 1.96 10.84 1.01; C -0.66 9.69 -0.21; C -3.60 9.32 -0.99; C 6.33 5.41 1.27; C 6.23 7.10 -1.01; C -2.56 5.95 -0.88"}}, {"copies": 21, "per_nm²": 14.6, "mean_of_all_copies_eV": {"rev-vdW-DF2": 1.35, "r²SCAN+rVV10": 1.51, "optB88-vdW": 1.31, "RPBE": 1.79}, "in_rev-vdW-DF2": {"copies_by_their_bonds": {"C to 2 Si and 4 Ti": 4, "C to 2 Si and 2 Ti": 4, "C to 6 Ti": 3, "C to 1 Si and 2 Ti": 3, "C to 1 Si and 5 Ti": 2, "C to 1 Si and 4 Ti": 1, "C to 2 Si and 1 Ti": 1, "C to 2 Si and 5 Ti": 1, "C to 3 Si and 2 Ti": 1, "C to 2 Si and 6 Ti": 1}, "bonds_to_the_slab_Å": {"C–Si": "1.73 to 2.09", "C–Ti": "1.98 to 2.67"}, "to_the_nearest_other_copy_Å": "2.65 to 3.01", "copies_under_a_slab_atom": 12, "mean_bader_charge_e": -2.09, "work_function_eV": 5.06, "moment_of_the_cell_μB": {"clean": 2.07, "with_it": 1.08}, "largest_move_of_a_slab_atom_Å": 1.4, "the_last_copy_is_bonded": "C to 2 Si and 4 Ti", "the_last_copy's_wavenumbers_cm-1": "337 441 653", "structure_Å": "C 9.42 2.06 -0.95; C -0.20 7.50 -1.31; C 6.65 3.72 -1.39; C -0.41 2.61 -0.18; C 6.60 4.96 1.12; C 0.98 5.15 1.08; C -3.46 9.51 -0.84; C -0.51 8.72 1.29; C 9.50 0.21 1.06; C 3.29 5.55 -0.75; C 2.11 2.40 1.16; C -5.64 10.42 1.15; C -6.46 11.19 -1.46; C 0.12 10.76 -0.80; C 4.14 9.85 -0.81; C 2.82 7.93 0.84; C 4.29 2.59 -0.70; C 5.03 0.81 1.21; C -4.13 7.53 1.09; C 10.19 5.73 -0.82; C 6.33 7.30 -0.75"}}, {"copies": 23, "per_nm²": 16.0, "mean_of_all_copies_eV": {"rev-vdW-DF2": 1.43, "r²SCAN+rVV10": 1.6, "optB88-vdW": 1.4, "RPBE": 1.87}, "in_rev-vdW-DF2": {"copies_by_their_bonds": {"C to 2 Si and 2 Ti": 6, "C to 1 Si and 5 Ti": 3, "C to 2 Si and 4 Ti": 3, "C to 6 Ti": 3, "C to 2 Si and 5 Ti": 3, "C to 1 Si and 2 Ti": 2, "C to 3 Si and 1 Ti": 1, "C to 1 Si and 3 Ti": 1, "C to 2 Si and 1 Ti": 1}, "bonds_to_the_slab_Å": {"C–Si": "1.75 to 2.43", "C–Ti": "1.97 to 2.62"}, "to_the_nearest_other_copy_Å": "2.53 to 3.03", "copies_under_a_slab_atom": 12, "mean_bader_charge_e": -2.04, "work_function_eV": 5.13, "moment_of_the_cell_μB": {"clean": 2.07, "with_it": 0.93}, "largest_move_of_a_slab_atom_Å": 1.36, "the_last_copy_is_bonded": "C to 2 Si and 4 Ti", "the_last_copy's_wavenumbers_cm-1": "426 458 621", "structure_Å": "C 8.46 7.29 1.29; C 6.28 4.82 1.11; C 4.17 9.76 -0.74; C 3.18 5.54 -0.78; C 6.45 3.69 -1.49; C 7.00 10.28 1.19; C 2.85 7.89 0.88; C -3.48 9.60 -0.49; C 0.11 0.01 -1.37; C -2.32 6.22 -0.54; C 9.56 4.12 1.17; C 4.15 2.38 -0.89; C 8.60 2.21 -0.50; C 9.65 0.31 1.13; C -0.02 7.56 -1.36; C 0.22 10.80 -0.76; C -0.45 8.75 1.28; C -0.13 3.61 -0.99; C -1.26 2.33 0.87; C 0.98 5.04 1.14; C 4.93 0.82 1.09; C 1.85 2.25 0.80; C 6.32 7.16 -0.86"}}], "denser_layers": "With 24 copies PET-MAD's relaxations left no such layer: two copies came within bonding distance (32 starts). DFT didn't try that count. Beyond 21 in the cell further copies bind over 3.5 eV more weakly than a lone one in rev-vdW-DF2, so those rows are forced packings. A real layer may saturate well before that, or take up more by rebuilding the face further.", "unevenness": "In rev-vdW-DF2 these counts lie above patches of a thinner and a denser layer: 18 (0.63 eV a cell). Either the copies gather into islands, or the denser layer rebuilds the face, or the cell or the search missed a lower arrangement.", "whether_the_methods_agree_on_further_copies": {"margin_eV": 0.05, "on_each_member's_sign": {"agree": 2, "disagree": 0}, "on_each_pair's_order": {"agree": 0, "disagree": 0, "too_close_to_tell": 1}}, "doubts": ["Some of these results are doubtful; see the notes after them."], "notes_on_the_results": {"doubts": ["The layer of 1 has no spin in r²SCAN+rVV10, which would make the slab a stronger magnet. Its energy includes rev-vdW-DF2's change with spin less the clean slab's, of 0.00 eV.", "The layer of 1 had the program's warning on its electronic state: unconfirmed state.", "The layer of 3 has no spin in r²SCAN+rVV10, which would make the slab a stronger magnet. Its energy includes rev-vdW-DF2's change with spin less the clean slab's, of 0.00 eV.", "The layer of 6 has no spin in r²SCAN+rVV10, which would make the slab a stronger magnet. Its energy includes rev-vdW-DF2's change with spin less the clean slab's, of 0.01 eV.", "The layer of 6 had the program's warning on its electronic state: unconfirmed state.", "The layer of 7 has no spin in r²SCAN+rVV10, which would make the slab a stronger magnet. Its energy includes rev-vdW-DF2's change with spin less the clean slab's, of 0.01 eV.", "The layer of 9 has no spin in r²SCAN+rVV10, which would make the slab a stronger magnet. Its energy includes rev-vdW-DF2's change with spin less the clean slab's, of 0.02 eV.", "The layer of 12 has no spin in r²SCAN+rVV10, which would make the slab a stronger magnet. Its energy includes rev-vdW-DF2's change with spin less the clean slab's, of 0.02 eV.", "The layer of 12 had the program's warning on its electronic state: unconfirmed state.", "The layer of 15 has no spin in r²SCAN+rVV10, which would make the slab a stronger magnet. Its energy includes rev-vdW-DF2's change with spin less the clean slab's, of 0.01 eV.", "The layer of 18 has no spin in r²SCAN+rVV10, which would make the slab a stronger magnet. Its energy includes rev-vdW-DF2's change with spin less the clean slab's, of 0.02 eV.", "The layer of 18 had the program's warning on its electronic state: unconfirmed state.", "The layer of 21 has no spin in r²SCAN+rVV10, which would make the slab a stronger magnet. Its energy includes rev-vdW-DF2's change with spin less the clean slab's, of 0.01 eV.", "The layer of 23 has no spin in r²SCAN+rVV10, which would make the slab a stronger magnet. Its energy includes rev-vdW-DF2's change with spin less the clean slab's, of 0.02 eV.", "With 6, 7, 9, 12, 15, 18, 21, 23 in the cell, atoms of the slab move by up to 1.5 Å, which the listed structures don't show. So those energies include a lifting of atoms or a rebuilding of the face, which wasn't searched for itself. They can lie several eV a cell above the lowest, so no further copy's energy is listed between such a row and the next."]}, "run_times": ["a search for a fragment's layers with the learned potential PET-MAD (117 atoms): 5,369 s on 16 vCPUs (AMD EPYC).", "anneals by molecular dynamics, and relaxations with a learned potential, and not DFT, 10 runs (91 to 113 atoms): 77 to 136 s each on one shared H100.", "relaxations with a learned potential, and not DFT, 10 runs (91 to 113 atoms): 1 to 2 s each on one shared H100.", "rev-vdW-DF2 relaxation of a slab in our DFT code, 37 runs (90 to 113 atoms): 264 to 2,907 s each on 16 vCPUs (AMD EPYC, Intel Xeon).", "rev-vdW-DF2 single point on a slab in our DFT code, with a search for lower electronic states, 18 runs (90 to 113 atoms): 67 to 2,560 s each on 16 vCPUs (AMD EPYC, Intel Xeon).", "r²SCAN+rVV10 single point on a slab in our DFT code, with a search for lower electronic states, 11 runs (90 to 113 atoms): 182 to 921 s each on 16 vCPUs (AMD EPYC, Intel Xeon).", "optB88-vdW single point on a slab in our DFT code, with a search for lower electronic states, 6 runs (90 to 99 atoms): 515 to 2,372 s each on 16 vCPUs (AMD EPYC, Intel Xeon).", "RPBE single point on a slab in our DFT code, with a search for lower electronic states, 6 runs (90 to 99 atoms): 709 to 1,689 s each on 16 vCPUs (AMD EPYC, Intel Xeon).", "rev-vdW-DF2 force constants of an adsorbate by finite differences in our DFT code, 10 runs (91 to 113 atoms): 277 to 875 s each on 16 vCPUs (AMD EPYC, Intel Xeon).", "rev-vdW-DF2 single point on a slab in our DFT code, with a search for lower electronic states, 5 runs (102 to 113 atoms): 568 to 1,412 s each on 32 vCPUs (AMD EPYC, Intel Xeon).", "optB88-vdW single point on a slab in our DFT code, with a search for lower electronic states, 5 runs (102 to 113 atoms): 297 to 1,039 s each on 32 vCPUs (AMD EPYC, Intel Xeon).", "RPBE single point on a slab in our DFT code, with a search for lower electronic states, 5 runs (102 to 113 atoms): 317 to 913 s each on 32 vCPUs (AMD EPYC, Intel Xeon)."]}